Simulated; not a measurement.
{"series": "Ions by the loss of H from the thiols RSH, in the gas", "what_changes": "the group R", "about": "These values are gathered from the members' own records, and the series may have further members that aren't given here. A pair of members is compared in the methods that have both. The methods disagree on it if two put it in opposite orders, each by more than any stated margin, and it's otherwise too close to tell if one is within that margin. Signs are counted likewise. A percentage is null where the mean size is within the margin. Agreement between methods doesn't show that they're right.", "quantities": [{"quantity": "the threshold at 0 K of dissociative attachment, with the electron on what is lost, in eV"}, {"quantity": "the threshold at 0 K of dissociative ionisation, in eV", "methods_and_checks": ["A threshold is the least energy that an electron has to bring for the parts at rest, with no barrier or resonance calculated, and a negative one means that the step gives out energy. Single points in PySCF, in a triple-zeta basis with diffuse functions (quadruple zeta for CCSD(T)), on ωB97X-D3(BJ) structures, with a shared spin–orbit shift and, unless the value is vertical, zero-point energy. A member may never have been made. Each ion has the lowest form that any start reached. Other isomers weren't searched for, and may lie lower. The check that follows covers only the members that are marked as within it. On 16 measured thresholds of dissociative ionisation (of halomethanes, three hydrides and three carbonyls), ωB97M-V is off by a mean of 0.25 eV (2.1%), which passes the limit of 3% that was set beforehand, as do its trends."], "members": [{"member": "e⁻ + H2S → SH⁺ + H + 2 e⁻", "ωB97M-V": 14.25, "PBE0-D3(BJ)": 14.11, "r²SCAN-D4": 14.14, "B2GP-PLYP-D3(BJ)": 14.02, "CCSD(T)": 14.19}, {"member": "e⁻ + MeSH → CH2SH⁺ + H + 2 e⁻", "ωB97M-V": 11.52, "PBE0-D3(BJ)": 11.55, "r²SCAN-D4": 11.53, "B2GP-PLYP-D3(BJ)": 11.46, "CCSD(T)": 11.54}, {"member": "e⁻ + MeSH → SMe⁺ (rearranged) + H + 2 e⁻", "note": "SMe⁺ has 1 stretched or broken C–H bond (2.25 Å) and 1 new S–H contact at a bonding distance (1.35 Å). So this value isn't comparable with an intact ion's.", "ωB97M-V": 11.52, "PBE0-D3(BJ)": 11.55, "r²SCAN-D4": 11.53, "B2GP-PLYP-D3(BJ)": 11.46, "CCSD(T)": 11.54}, {"member": "e⁻ + EtSH → CH2CH2SH⁺ (rearranged) + H + 2 e⁻", "note": "CH2CH2SH⁺ has 1 stretched or broken C–H bond (2.09 Å) and 1 new C–H contact at a bonding distance (1.10 Å). So this value isn't comparable with an intact ion's.", "PBE0-D3(BJ)": 10.76, "r²SCAN-D4": 10.72, "B2GP-PLYP-D3(BJ)": 10.75, "CCSD(T)": 10.89}, {"member": "e⁻ + EtSH → CH3CH2S⁺ (rearranged) + H + 2 e⁻", "note": "CH3CH2S⁺ has 1 stretched or broken C–H bond (2.26 Å) and 1 new S–H contact at a bonding distance (1.35 Å). So this value isn't comparable with an intact ion's.", "PBE0-D3(BJ)": 10.76, "r²SCAN-D4": 10.72, "B2GP-PLYP-D3(BJ)": 10.75, "CCSD(T)": 10.89}, {"member": "e⁻ + EtSH → CH3CHSH⁺ + H + 2 e⁻", "PBE0-D3(BJ)": 10.76, "r²SCAN-D4": 10.72, "B2GP-PLYP-D3(BJ)": 10.75, "CCSD(T)": 10.89}, {"member": "e⁻ + nPrSH → CH3CH2CH2S⁺ (rearranged) + H + 2 e⁻", "note": "CH3CH2CH2S⁺ has 1 stretched or broken C–H bond (2.43 Å), 1 new C–S contact at a bonding distance (1.87 Å) and 1 new S–H contact at a bonding distance (1.34 Å). So this value isn't comparable with an intact ion's.", "ωB97M-V": 10.55, "PBE0-D3(BJ)": 10.43, "r²SCAN-D4": 10.45, "B2GP-PLYP-D3(BJ)": 10.51, "CCSD(T)": 10.63}, {"member": "e⁻ + nPrSH → CH3CH2CHSH⁺ + H + 2 e⁻", "PBE0-D3(BJ)": 10.6, "r²SCAN-D4": 10.55, "B2GP-PLYP-D3(BJ)": 10.6, "CCSD(T)": 10.75}, {"member": "e⁻ + nBuSH → CH3CH2CH2CH2S⁺ (rearranged) + H + 2 e⁻", "note": "CH3CH2CH2CH2S⁺ has 1 stretched or broken C–H bond (2.42 Å), 1 new C–S contact at a bonding distance (1.82 Å) and 1 new S–H contact at a bonding distance (1.35 Å). So this value isn't comparable with an intact ion's.", "ωB97M-V": 9.78, "PBE0-D3(BJ)": 9.62, "r²SCAN-D4": 9.71, "B2GP-PLYP-D3(BJ)": 9.74, "CCSD(T)": 9.86}, {"member": "e⁻ + nBuSH → CH3CH2CH2CHSH⁺ + H + 2 e⁻", "ωB97M-V": 10.61, "PBE0-D3(BJ)": 10.54, "r²SCAN-D4": 10.49, "B2GP-PLYP-D3(BJ)": 10.54, "CCSD(T)": 10.7}, {"member": "e⁻ + tBuSH → CH3C(CH2)(CH3)SH⁺ (rearranged) + H + 2 e⁻", "note": "CH3C(CH2)(CH3)SH⁺ has 1 stretched or broken C–C bond (2.50 Å) and 1 new C–C contact at a bonding distance (1.55 Å). So this value isn't comparable with an intact ion's.", "B2GP-PLYP-D3(BJ)": 10.28}, {"member": "e⁻ + tBuSH → StBu⁺ (rearranged) + H + 2 e⁻", "note": "StBu⁺ has 1 stretched or broken C–C bond (2.75 Å) and 1 new C–S contact at a bonding distance (1.79 Å). So this value isn't comparable with an intact ion's.", "ωB97M-V": 10.04, "PBE0-D3(BJ)": 9.9, "r²SCAN-D4": 9.85, "B2GP-PLYP-D3(BJ)": 9.97, "CCSD(T)": 10.18}, {"member": "e⁻ + nOctSH → CH3CH2CH2CH2CH2CH2CH2CH2S⁺ (rearranged) + H + 2 e⁻", "note": "CH3CH2CH2CH2CH2CH2CH2CH2S⁺ has 1 stretched or broken C–C bond (2.74 Å), 1 stretched or broken C–H bond (2.70 Å), 1 new C–S contact at a bonding distance (1.62 Å) and 1 new C–H contact at a bonding distance (1.10 Å). So this value isn't comparable with an intact ion's.", "PBE0-D3(BJ)": 10.09, "r²SCAN-D4": 10.0, "B2GP-PLYP-D3(BJ)": 10.07, "CCSD(T)": 10.26}, {"member": "e⁻ + nOctSH → CH3CH2CH2CH2CH2CH2CH2CHSH⁺ + H + 2 e⁻", "ωB97M-V": 10.54, "PBE0-D3(BJ)": 10.47, "r²SCAN-D4": 10.42, "CCSD(T)": 10.63}, {"member": "e⁻ + HSCH2CH2SH → HSCH2CH2S⁺ (rearranged) + H + 2 e⁻", "note": "HSCH2CH2S⁺ has 1 stretched or broken C–C bond (2.71 Å), 1 stretched or broken C–H bond (2.92 Å), 1 new S–C contact at a bonding distance (1.65 Å) and 1 new C–H contact at a bonding distance (1.09 Å). So this value isn't comparable with an intact ion's.", "ωB97M-V": 10.33, "r²SCAN-D4": 10.1, "B2GP-PLYP-D3(BJ)": 10.21, "CCSD(T)": 10.41}, {"member": "e⁻ + HSCH2CH2SH → HSCHCH2SH⁺ (rearranged) + H + 2 e⁻", "note": "So this value isn't comparable with an intact ion's."}, {"member": "e⁻ + PhSH → C6H5S⁺ (from the SMILES [S]c1ccccc1) + H + 2 e⁻", "note": "The methods disagree on the spin of C6H5S⁺ (from the SMILES [S]c1ccccc1): the triplet is lower in PBE0-D3(BJ) and r²SCAN-D4, by up to 0.07 eV. The relaxed C6H5S⁺ (from the SMILES [S]c1ccccc1) is taken as the singlet in every method. In the reference determinant of CCSD(T), C6H5S⁺ (from the SMILES [S]c1ccccc1) is a mixture of spins (⟨S²⟩ is 0.48, against 0.00 for a pure singlet), which makes CCSD(T) less sure.", "ωB97M-V": 11.79, "PBE0-D3(BJ)": 11.67, "r²SCAN-D4": 11.65, "B2GP-PLYP-D3(BJ)": 11.67, "CCSD(T)": 11.82}]}, {"quantity": "the threshold at 0 K of dissociative attachment, with the electron on what remains, in eV"}]}